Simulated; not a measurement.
{"formula": "Ba4LuMn3O12", "space_group": "R-3m", "property": "band gap", "method": {"name": "HSE06, without phonons or spin–orbit coupling", "program": "The DFT code, with its own PAW data", "known_error": "In our tests on 44 magnetic insulators of 3d metals, HSE06 missed the measured gap, mostly an edge of absorption, by 0.7 eV on average, and was usually too wide."}, "notes": ["HSE06 can hold up moments and open a false gap in a compound that is really a metal, as many with one d electron or a mixed valence are.", "The remaining notes are on the crystal's structure and ground state.", "r²SCAN+U can choose the wrong magnetic order, or give one to a crystal that really has none."], "caution": "The crystal's structure or ground state is in some doubt; see the notes after the results.", "values": {"band_gap_eV": 0.21, "gap_type": null, "least_direct_gap_eV": null, "sizes_of_the_largest_moments_within_atomic_spheres_μB": {"Mn": 2.69, "O": 0.13}}, "structure": {"cell": {"a": 5.785, "c": 28.282}, "sites": [["Ba", "6c", 0, 0, 0.1297], ["Ba", "6c", 0, 0, 0.2845], ["Lu", "3a", 0, 0, 0], ["Mn", "3b", 0, 0, 0.5], ["Mn", "6c", 0, 0, 0.4107], ["O", "18h", 0.1463, 0.8537, 0.4575], ["O", "18h", 0.157, 0.843, 0.6229]], "relaxed_in": "r²SCAN+U (U = 1.7 eV on Mn)", "starting_structure": "a guess, made by putting other elements into another crystal's structure, and relaxing or resizing it with learned potentials"}, "ground_state": {"method": "r²SCAN+U", "program": "dft", "energy_above_hull_meV_per_atom": 1, "band_gap_eV": 0.0, "magnetic_order": "ferrimagnetic", "kind_of_order_is_decided_in_this_method": false}, "notes_on_the_results": {"notes": ["By itself the majority spin has a gap of 0.21 eV, and the minority spin one of 4.06.", "The band edges were sought over the whole zone, but the least direct gap wasn't.", "HSE06's state is the lowest that the DFT code found in a search among other orbitals, spin states and valences, in the ground state's cell and magnetic order.", "It lies 1.7 meV per atom below the state that HSE06 reaches without a search, which has no gap.", "So the result hangs on a very small difference in energy.", "Its electrons have less symmetry than the structure, which wasn't relaxed in that state.", "A distortion would probably widen the gap.", "The search can miss a lower state, and doesn't try orders of the charges or orbitals that need a larger cell.", "The gap is from a k-mesh of 64 points, and changes by under 1% on one of 242.", "The remaining notes are on the crystal's structure and ground state.", "The magnetic order is undecided, since the lowest states are too close to rank with confidence.", "The ground state's Fermi level lies about 0.3 eV below a gap of about 2.4 eV, with 1 hole between them for every 20 atoms. A functional without exact exchange, or a high symmetry, can spread out a carrier that the real crystal traps.", "The crystal comes out as a metal with its U, which suits insulators: a U favours moments, and an order of charges or orbitals that would open a gap can be missed."]}, "run_times": {"this_property": ["HSE06 single point (20 atoms, 64 k-points, spin-polarised): 59 s on 16 vCPUs (Intel Xeon).", "HSE06 search for a lower state of the electrons (20 atoms, 64 k-points, spin-polarised): 35 min on 16 vCPUs (Intel Xeon).", "HSE06 single point with a search for the band edges (20 atoms, 64 k-points, spin-polarised): 2.0 min on 16 vCPUs (Intel Xeon).", "HSE06 single point with a search for the band edges, on a denser k-mesh (20 atoms, 242 k-points, spin-polarised): 7.5 min on 16 vCPUs (Intel Xeon).", "Together these used 12 vCPU-hours."]}}